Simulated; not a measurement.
{"formula": "In3CrF6", "space_group": "R-3", "property": "infrared spectrum", "method": {"name": "r²SCAN+U (U = 1 eV on Cr), from the harmonic vibrations at Γ and the Born charges, with those charges from Berry phases, and with the electronic permittivity in HSE06", "program": "dft", "known_error": "In our tests of r²SCAN on 200 measured infrared and Raman lines of 41 crystals, half of the frequencies were within 1.6% and nine in ten within 7%, soft ones worst, but no intensity was compared with a measurement; none of those tests was on a magnet."}, "notes": ["In our tests HSE06's electronic permittivity was 5% below the measured one in MnO, and 7 to 25% below PBEsol+U's in four oxides.", "By symmetry, the optical modes are 9Ag + 9Eg, seen in Raman spectra alone; and 10Au + 10Eu, seen in infrared spectra alone.", "Only a few kinds of bond are examined in naming a mode's motion, so it may also stretch others.", "The lines are at their harmonic, transverse frequencies. Stability away from Γ wasn't calculated. Intensities are areas, averaged over directions and for a mole of the formula as it's written. A relative one has the largest as 100, and is null where symmetry forbids the line. Brackets give the direction of the field that is absorbed. Only the main shares of the kinetic energy are given.", "The remaining notes are on the crystal's structure and ground state.", "In our tests on five chlorides and bromides, the gap in r²SCAN with a U was up to 1.5 eV too narrow. We have tested no fluoride, whose gap may be several eV too narrow.", "r²SCAN+U can choose the wrong magnetic order, or give one to a crystal that really has none."], "caution": "The crystal's structure or ground state is in some doubt; see the notes after the results.", "values": {"infrared_active_lines": 20, "strongest_line_cm-1": 459, "its_intensity_km_per_mol": 1265, "total_intensity_km_per_mol": 3986, "highest_polar_longitudinal_frequency_cm-1": 523, "lines": [{"frequency_cm-1": 30, "symmetry": "Eu (⊥ c)", "relative_intensity": 0, "raman_active": false, "kinetic_energy": "In 99%"}, {"frequency_cm-1": 34, "symmetry": "Eg", "relative_intensity": null, "raman_active": true, "kinetic_energy": "In 94%"}, {"frequency_cm-1": 44, "symmetry": "Ag", "relative_intensity": null, "raman_active": true, "kinetic_energy": "In 97%"}, {"frequency_cm-1": 46, "symmetry": "Au (∥ c)", "relative_intensity": 18, "raman_active": false, "kinetic_energy": "In 44%, F 40%, Cr 16%", "motion": "shifts CrF₆ groups"}, {"frequency_cm-1": 57, "symmetry": "Au (∥ c)", "relative_intensity": 3, "raman_active": false, "kinetic_energy": "In 66%, F 26%"}, {"frequency_cm-1": 60, "symmetry": "Eu (⊥ c)", "relative_intensity": 9, "raman_active": false, "kinetic_energy": "In 77%, F 16%"}, {"frequency_cm-1": 61, "symmetry": "Eg", "relative_intensity": null, "raman_active": true, "kinetic_energy": "In 88%"}, {"frequency_cm-1": 76, "symmetry": "Ag", "relative_intensity": null, "raman_active": true, "kinetic_energy": "In 88%"}, {"frequency_cm-1": 82, "symmetry": "Au (∥ c)", "relative_intensity": 7, "raman_active": false, "kinetic_energy": "F 41%, In 41%, Cr 18%", "motion": "shifts CrF₆ groups"}, {"frequency_cm-1": 93, "symmetry": "Au (∥ c)", "relative_intensity": 0, "raman_active": false, "kinetic_energy": "In 74%, F 23%"}, {"frequency_cm-1": 93, "symmetry": "Ag", "relative_intensity": null, "raman_active": true, "kinetic_energy": "In 61%, F 39%"}, {"frequency_cm-1": 94, "symmetry": "Eg", "relative_intensity": null, "raman_active": true, "kinetic_energy": "F 82%, In 18%", "motion": "turns CrF₆ groups"}, {"frequency_cm-1": 100, "symmetry": "Eg", "relative_intensity": null, "raman_active": true, "kinetic_energy": "In 55%, F 45%"}, {"frequency_cm-1": 103, "symmetry": "Eu (⊥ c)", "relative_intensity": 39, "raman_active": false, "kinetic_energy": "F 53%, In 26%, Cr 21%", "motion": "shifts CrF₆ groups"}, {"frequency_cm-1": 128, "symmetry": "Eu (⊥ c)", "relative_intensity": 8, "raman_active": false, "kinetic_energy": "F 63%, In 22%", "motion": "shifts CrF₆ groups"}, {"frequency_cm-1": 136, "symmetry": "Eg", "relative_intensity": null, "raman_active": true, "kinetic_energy": "F 58%, In 42%"}, {"frequency_cm-1": 138, "symmetry": "Ag", "relative_intensity": null, "raman_active": true, "kinetic_energy": "F 64%, In 36%", "motion": "turns CrF₆ groups"}, {"frequency_cm-1": 160, "symmetry": "Ag", "relative_intensity": null, "raman_active": true, "kinetic_energy": "F 85%, In 15%", "motion": "turns CrF₆ groups"}, {"frequency_cm-1": 183, "symmetry": "Eu (⊥ c)", "relative_intensity": 8, "raman_active": false, "kinetic_energy": "F 99%", "motion": "bends CrF₆ groups"}, {"frequency_cm-1": 194, "symmetry": "Au (∥ c)", "relative_intensity": 0, "raman_active": false, "kinetic_energy": "F 97%", "motion": "bends CrF₆ groups"}, {"frequency_cm-1": 202, "symmetry": "Ag", "relative_intensity": null, "raman_active": true, "kinetic_energy": "F 99%", "motion": "bends CrF₆ groups"}, {"frequency_cm-1": 205, "symmetry": "Eu (⊥ c)", "relative_intensity": 14, "raman_active": false, "kinetic_energy": "F 92%", "motion": "bends CrF₆ groups"}, {"frequency_cm-1": 228, "symmetry": "Au (∥ c)", "relative_intensity": 2, "raman_active": false, "kinetic_energy": "F 89%", "motion": "bends CrF₆ groups"}, {"frequency_cm-1": 236, "symmetry": "Ag", "relative_intensity": null, "raman_active": true, "kinetic_energy": "F 98%", "motion": "bends CrF₆ groups"}, {"frequency_cm-1": 237, "symmetry": "Eg", "relative_intensity": null, "raman_active": true, "kinetic_energy": "F 97%", "motion": "bends CrF₆ groups"}, {"frequency_cm-1": 254, "symmetry": "Eg", "relative_intensity": null, "raman_active": true, "kinetic_energy": "F 99%", "motion": "bends CrF₆ groups"}, {"frequency_cm-1": 257, "symmetry": "Au (∥ c)", "relative_intensity": 1, "raman_active": false, "kinetic_energy": "F 85%", "motion": "bends CrF₆ groups"}, {"frequency_cm-1": 278, "symmetry": "Eu (⊥ c)", "relative_intensity": 24, "raman_active": false, "kinetic_energy": "F 81%, Cr 17%", "motion": "bends CrF₆ groups"}, {"frequency_cm-1": 285, "symmetry": "Eu (⊥ c)", "relative_intensity": 5, "raman_active": false, "kinetic_energy": "F 78%, Cr 20%", "motion": "bends CrF₆ groups"}, {"frequency_cm-1": 303, "symmetry": "Au (∥ c)", "relative_intensity": 7, "raman_active": false, "kinetic_energy": "F 78%, Cr 18%", "motion": "bends CrF₆ groups"}, {"frequency_cm-1": 394, "symmetry": "Eg", "relative_intensity": null, "raman_active": true, "kinetic_energy": "F 100%", "motion": "stretches Cr–F antisymmetrically"}, {"frequency_cm-1": 411, "symmetry": "Eg", "relative_intensity": null, "raman_active": true, "kinetic_energy": "F 100%", "motion": "stretches Cr–F antisymmetrically"}, {"frequency_cm-1": 457, "symmetry": "Au (∥ c)", "relative_intensity": 34, "raman_active": false, "kinetic_energy": "Cr 52%, F 48%", "motion": "stretches Cr–F antisymmetrically"}, {"frequency_cm-1": 459, "symmetry": "Eu (⊥ c)", "relative_intensity": 100, "raman_active": false, "kinetic_energy": "Cr 52%, F 48%", "motion": "stretches Cr–F antisymmetrically"}, {"frequency_cm-1": 487, "symmetry": "Au (∥ c)", "relative_intensity": 13, "raman_active": false, "kinetic_energy": "F 50%, Cr 50%", "motion": "stretches Cr–F antisymmetrically"}, {"frequency_cm-1": 495, "symmetry": "Ag", "relative_intensity": null, "raman_active": true, "kinetic_energy": "F 100%", "motion": "stretches Cr–F symmetrically"}, {"frequency_cm-1": 496, "symmetry": "Eu (⊥ c)", "relative_intensity": 23, "raman_active": false, "kinetic_energy": "Cr 52%, F 48%", "motion": "stretches Cr–F antisymmetrically"}, {"frequency_cm-1": 503, "symmetry": "Ag", "relative_intensity": null, "raman_active": true, "kinetic_energy": "F 100%", "motion": "stretches Cr–F symmetrically"}]}, "structure": {"cell": {"a": 8.914, "c": 14.353}, "sites": [["In", "18f", 0.0294, 0.2395, 0.2502], ["Cr", "3a", 0, 0, 0], ["Cr", "3b", 0, 0, 0.5], ["F", "18f", 0.0898, 0.2071, 0.5738], ["F", "18f", 0.0991, 0.8951, 0.9223]], "relaxed_in": "r²SCAN+U (U = 1 eV on Cr)", "starting_structure": "a calculated one from the Alexandria database"}, "ground_state": {"method": "r²SCAN+U", "program": "dft", "energy_above_hull_meV_per_atom": 20, "magnetic_order": "ferromagnetic", "kind_of_order_is_decided_in_this_method": false}, "notes_on_the_results": {"notes": ["The Born charges, as means over directions and each element's atoms, are 2.10 for In, 3.52 for Cr and −1.64 for F. A line's dipole needn't follow from the mean Born charges, since their principal values run from 1.63 to 2.50 for In and from −2.69 to −0.71 for F.", "The remaining notes are on the crystal's structure and ground state.", "The magnetic order is undecided, since the lowest states are too close to rank with confidence.", "The gap depends on the order: in r²SCAN+U and on the same k-points, another state, with opposed spins and no net moment, has a gap that is 0.18 eV wider."]}, "run_times": {"this_property": ["r²SCAN+U finite-difference Γ-point phonons with their ground state (20 atoms, 50 k-points, spin-polarised): 3.5 min on 16 vCPUs (AMD EPYC).", "r²SCAN+U single point with Berry-phase polarisation, 21 runs (20 atoms, 4×4×4 k-mesh, spin-polarised): 8 to 53 s each on 16 vCPUs, summing to 8.2 min.", "HSE06 single point (20 atoms, 3×3×3 k-mesh, spin-polarised): 31 s on 16 vCPUs (AMD EPYC).", "HSE06 DFPT permittivity and Born charges with their ground state (20 atoms, 3×3×3 k-mesh, further k-points of its own for the field's response, spin-polarised): 5.8 min on 32 vCPUs (Intel Xeon).", "Together these used 6.3 vCPU-hours."]}}